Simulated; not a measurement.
{"formula": "InAs", "space_group": "F-43m", "property": "the gap in a hybrid whose exact exchange follows the crystal's screening at every distance", "method": {"name": "a range-separated dielectric-dependent hybrid, starting from the crystal as relaxed in r²SCAN+rVV10", "program": "dft", "run_in": "DD-RSH-CAM", "by_quantity": ["band gap: DD-RSH-CAM; without spin–orbit coupling, which may invert its bands"], "in_general": "DD-RSH-CAM (Chen et al., 2018, Phys. Rev. Materials 2, 073803) has full exact exchange at short range, and at long range a share 1/ε∞, by r²SCAN. Elements beyond Ni bring spin–orbit coupling, except beside some lanthanides. Zero-point motion is omitted. On 37 semiconductors without O or Cu, at measured cells, its mean error was 0.16 eV, and plain HSE06's 0.22. Many oxides' gaps are 0.5 to 1 eV too wide. The DFT code gives the permittivity, the screening and the levels. Our own scripts fit the range, and find the band edges, taking levels between the k-mesh's points from a like hybrid of shorter range."}, "notes": ["The share at long range is the inverse of the electronic permittivity, which by perturbation theory in r²SCAN is 13.8."], "values": {"band_gap_by_DD-RSH-CAM_in_eV": null, "excess_of_the_least_direct_gap_over_the_band_gap_by_DD-RSH-CAM_in_eV": null, "electronic_permittivity_by_r²SCAN": 13.8, "inverse_range_of_the_screening_in_Å⁻¹": 1.17}, "structure": {"cell": {"a": 6.083}, "sites": [["In", "4a", 0, 0, 0], ["As", "4c", 0.25, 0.25, 0.25]], "relaxed_in": "r²SCAN+rVV10", "starting_structure": "a measured one from the Crystallography Open Database"}, "notes_on_the_results": {"notes": ["The DFT code calculated the crystal as relaxed in r²SCAN+rVV10, with no atom moved, and made its orbitals self-consistent in the dielectric-dependent hybrid DD-RSH-CAM. Here its share of exact exchange falls from 100% at short range to 7.2% at long range, and the rest is PBE's. The share is half way down when two electrons are 0.41 Å apart.", "The inverse range, μ = 1.17 Å⁻¹, is fitted to the screening, as calculated at 258 wavevectors in the random-phase approximation on r²SCAN's bands.", "Band gap in DD-RSH-CAM, without spin–orbit coupling: 0.47 eV, direct, at Γ.", "The gap with the coupling isn't given. The coupling leaves r²SCAN with little or no gap, so this calculation can't rule out that it inverts the bands, which this hybrid would misjudge."]}, "run_times": {"this_calculation": ["r²SCAN DFPT permittivity and Born charges with their ground state (2 atoms, 9×9×9 k-mesh, 12×12×12 non-uniform k-mesh for the field's response in a reduced basis): 43 s on 4 vCPUs (Intel Xeon).", "RPA@r²SCAN dielectric matrix at one q-point with its ground state (2 atoms, 2×2×2 k-mesh, 505 empty bands, 150 eV screening cutoff): 4 s on 4 vCPUs (Intel Xeon).", "DD-RSH-CAM single point (2 atoms, 7×7×7 k-mesh): 9 s on 16 vCPUs (Intel Xeon).", "DD-RSH-CAM's screened stand-in single point with band energies, 2 runs (2 atoms, 7×7×7 k-mesh): 10 s (bands at 1 k-point) and 12 s (bands at 2 k-points) on 16 vCPUs (Intel Xeon).", "r²SCAN+SOC single point with band energies (2 atoms, 6×6×6 k-mesh, with a search for the band edges over many further k-points): 20 s on 4 vCPUs (Intel Xeon).", "Together these used 13 vCPU-minutes."]}}